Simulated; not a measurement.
{"formula": "FrFe2Cl8", "space_group": "C2/m", "property": "Bader charges", "method": {"name": "r²SCAN+U+rVV10 (U = 2.5 eV on Fe), with Bader's analysis of the density", "program": "our DFT code", "known_error": "In our tests on over 100 crystals, our DFT code's and VASP's mean charges of an element differed by 0.01 e in the median, and by about 0.3 e at most, in perchlorates, where our DFT code's match a calculation with all the electrons."}, "notes": ["Sites are numbered by element in the order of the structure's list, and are given only where an element's atoms differ by 0.05 e or more.", "A Bader charge is not an oxidation state: in a salt it's usually smaller, and in an alloy it also counts how the atoms share the space.", "Our own script averages the atoms' charges, and gives any maximum of the density on a bond between two like atoms of a non-metal or metalloid to those atoms.", "Electrons between the atoms, as in an electride, count as an atom's unless the density has a maximum there.", "The values leave out spin–orbit coupling.", "The remaining notes are on the crystal's structure and ground state.", "Nearly all the compounds of Fr from which the hull is built are copies of like elements' compounds, so a missing competing phase is likelier than usual.", "r²SCAN+U+rVV10 can choose the wrong magnetic order, or give one to a crystal that really has none."], "caution": "The crystal's structure or ground state is in some doubt; see the notes after the results.", "values": {"mean_charges_e": {"Fr": 0.91, "Fe": 1.6, "Cl": -0.51}, "charges_of_unlike_sites_e": {"Cl1": -0.57, "Cl2": -0.58, "Cl3": -0.46}, "mean_basin_volumes_Å3": {"Fr": 41.7, "Fe": 10.8, "Cl": 32.8}}, "structure": {"cell": {"a": 12.709, "b": 6.363, "c": 9.111, "beta": 112.96}, "sites": [["Fr", "2a", 0, 0, 0], ["Fe", "4i", 0.2213, 0, 0.6837], ["Cl", "4i", 0.1553, 0, 0.425], ["Cl", "4i", 0.408, 0, 0.7934], ["Cl", "8j", 0.157, 0.2644, 0.7802]], "relaxed_in": "r²SCAN+U+rVV10 (U = 2.5 eV on Fe)", "starting_structure": "a guess, made by putting other elements into another crystal's structure, with its cell estimated from like compounds, by learned potentials and a fit to DFT's volumes"}, "ground_state": {"method": "r²SCAN+U+rVV10", "program": "our DFT code", "energy_above_hull_meV_per_atom": 107, "magnetic_order": "antiferromagnetic"}, "notes_on_the_results": {"notes": ["The basins leave out 4% of the cell, where the density is under 0.001 electrons per bohr³.", "The remaining notes are on the crystal's structure and ground state.", "The crystal's relaxation moved far from the starting structure.", "The ground state's Fermi level lies about 0.5 eV below a gap of about 2.0 eV, with 2 holes between them for every 22 atoms.", "The crystal comes out as a metal with its U, which suits insulators: a U favours moments, and an order of charges or orbitals that would open a gap can be missed."]}, "run_times": {"this_property": ["Our DFT code, r²SCAN+U+rVV10 single point with Bader charges (22 atoms, 162 k-points, spin-polarised): 1.8 min on 16 vCPUs (Intel Xeon)."]}}